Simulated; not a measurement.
{"formula": "K2MnCl6", "space_group": "Fm-3m", "property": "Bader charges", "method": {"name": "r²SCAN+U (U = 1.7 eV on Mn), with Bader's analysis of the density", "program": "our DFT code", "known_error": "In our tests on over 100 crystals, our DFT code's and VASP's mean charges of an element differed by 0.01 e in the median, and by about 0.3 e at most, in perchlorates, where our DFT code's match a calculation with all the electrons."}, "notes": ["A Bader charge is not an oxidation state: in a salt it's usually smaller, and in an alloy it also counts how the atoms share the space.", "Our own script averages the atoms' charges, and gives any maximum of the density on a bond between two like atoms of a non-metal or metalloid to those atoms.", "The remaining notes are on the crystal's structure and ground state.", "In our tests on five chlorides and bromides, the gap in r²SCAN with a U was up to 1.5 eV too narrow.", "r²SCAN+U can choose the wrong magnetic order, or give one to a crystal that really has none."], "structure": {"cell": {"a": 9.711}, "sites": [["K", "8c", 0.25, 0.25, 0.25], ["Mn", "4a", 0, 0, 0], ["Cl", "24e", 0.2359, 0, 0]], "relaxed_in": "r²SCAN+U (U = 1.7 eV on Mn)", "starting_structure": "a measured one from the Crystallography Open Database"}, "values": {"mean_charges_e": {"K": 0.89, "Mn": 1.66, "Cl": -0.57}, "mean_basin_volumes_Å3": {"K": 21.4, "Mn": 8.3, "Cl": 29.6}}, "ground_state": {"method": "r²SCAN+U", "program": "our DFT code", "energy_above_hull_meV_per_atom": 0, "magnetic_order": "antiferromagnetic"}, "run_times": {"this_property": ["Our DFT code, r²SCAN+U single point with Bader charges (18 atoms, 108 k-points, spin-polarised): 19 s on 16 vCPUs (AMD EPYC)."]}}